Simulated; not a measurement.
{"fragment": "Al(CH3)2", "formula": "AlC2H6", "face": "NiAl(100)", "about": "Part of a network of reactions for the thermal atomic layer deposition of NiAl on itself. The slab was cut from the crystal at rev-vdW-DF2's lattice (a = 2.881 Å), and is 8.6 Å thick, with its lowest 57% of atoms held and Al outermost. In rev-vdW-DF2 its surface energy is 26% above that of the lowest face that was tried, (110), at chemical potentials midway between those of the film's equilibria with its two neighbouring solids. In rev-vdW-DF2's tests of this slab with Cl, CO and an adatom, a finer k-mesh than the energies' moved an energy of adsorption by up to 0.02 eV (1.4%), a wider cell (where the site was the same) by 0.007 eV (0.4%), and more held layers by 0.03 eV (1.9%), where the percentages are of those energies' mean size.", "method": "Plane-wave PAW DFT. rev-vdW-DF2 made the structures and vibrations, from starts that learned potentials proposed, and r²SCAN+rVV10, optB88-vdW and RPBE are single points on those structures. optB88-vdW is close kin to rev-vdW-DF2, so their agreement shows little, and RPBE has no dispersion, so it binds large fragments too weakly. A star marks what is adsorbed. Each fragment is alone in its cell on a clean face, where a film that grows is crowded and rough. Energies are electronic, with no zero-point energy unless they say so. The slab is Al48Ni36, with its lowest 48 atoms held, in a cell of 1.00 nm² by 27.5 Å, with a dipole correction. Its k-mesh is 2×2 shifted for structures and 3×3 shifted for energies, which are extrapolated from a Gaussian smearing of 0.2 eV. Each energy had a search for lower electronic states. rev-vdW-DF2's also tested for a magnet, and the other methods have spin only where it found one. Free molecules and solids were relaxed in rev-vdW-DF2 too, in cells and meshes of their own, and each method has one cutoff for them and the slab. Atoms count as bonded within 1.22 times the sum of their covalent radii plus 0.1 Å, and hollows of different stacking aren't told apart. Wavenumbers are with the slab held still, so by the reduced mass the stretch of a bond to one of its atoms is too low, by up to about half where that atom is much the lighter.", "search": "The learned potential PET-MAD relaxed 112 starts, which were made by docking it at random sites. It then tried 64 changes to the lowest. Another learned potential relaxed 144 more starts. DFT relaxed 3 of the proposed structures.", "known_errors": ["Against 9 binding energies of H, O and small molecules on Ru, Rh and Ir, derived from measurements, the mean absolute error was 0.33 eV (29% of the mean size) in rev-vdW-DF2, 0.49 (43%) in r²SCAN+rVV10, 0.33 (29%) in optB88-vdW and 0.29 (25%) in RPBE. In rev-vdW-DF2, all of them were too strong. RPBE's error is mostly that of NH₃ and two alkanes, which it binds too weakly or not at all. In rev-vdW-DF2, 7 differences between them of over 0.2 eV (0.61 on average) were 25% off, and 100% had the right sign. So rev-vdW-DF2 missed our pass mark (0.2 eV and 25%, with differences under 50% off and 85% right in sign). Trends between faces are barely tested. No measured case had a halogen, a precursor or a large ligand, or was on Mo or a compound.", "In all 26 whole reactions that were checked against tabulated enthalpies (of metal halides, carbonyls and RuO₄), all four methods put the way from the gaseous precursor to the film too far uphill, by a mean 1.6 to 1.9 eV a molecule (47% to 57% of the mean size). Their spread doesn't show this error, and how it's shared among the steps is unknown.", "A random 75 early fragments were searched again, about three times as hard and from another seed. In rev-vdW-DF2 that found a state over 0.1 eV lower (3% of a mean formation energy) in 6 of them, by at most 0.8 eV. The larger ones among them had had about 50 to 65 starts on PET-MAD, where later ones have 112."], "first_starts_that_became_something_else_on_PET-MAD": {"Al(CH3)* + CH3*": 11}, "formation_energy_eV": {"reaction": "Al(solid) + 2 CH4(g) → Al(CH3)2* + H2(g)", "rev-vdW-DF2": 0.03, "r²SCAN+rVV10": 0.02, "optB88-vdW": -0.11, "RPBE": 0.59, "range": "0.70 eV, 373% of their mean size (0.14 eV without RPBE)", "signs": "differ, but only by RPBE's"}, "in_rev-vdW-DF2": {"bonded": "Al to 4 Al; C to 1 Al", "bonds_to_the_slab_Å": {"Al1–Al(s)": [2.73, 2.73, 2.76, 2.8], "C6–Al(s)": [2.13]}, "own_bonds_Å": {"Al1–C2": 1.97, "C2–H3": 1.1, "C2–H4": 1.1, "C2–H5": 1.1, "Al1–C6": 2.28, "C6–H7": 1.1, "C6–H8": 1.1, "C6–H9": 1.11}, "bader_charge_e": -0.43, "bader_charges_e": {"Al1": 1.12, "C2": -0.7, "H3": -0.0, "H4": -0.01, "H5": -0.01, "C6": -0.9, "H7": 0.03, "H8": 0.02, "H9": 0.02}, "work_function_eV": {"clean": 4.22, "with_it": 4.19}, "largest_move_of_a_slab_atom_Å": 0.17, "wavenumbers_cm-1": "66 83 101 118 133 142 148 194 249 373 512 609 625 651 659 1165 1184 1372 1377 1395 1404 2875 2927 2944 3003 3008 3009", "poses_and_their_eV_above_it_on_the_structures_mesh": [["Al to 4 Al; C to 1 Al", 0.0], ["Al to 4 Al and 1 Ni; C to 1 Al (×2)", 0.51]], "structure_Å": "Al1 0.00 0.00 1.96; C2 0.48 0.05 3.87; H3 1.58 0.10 3.97; H4 0.06 0.93 4.38; H5 0.13 -0.85 4.40; C6 -2.23 -0.42 2.23; H7 -2.06 0.41 2.94; H8 -2.08 -1.39 2.73; H9 -3.31 -0.34 2.03; Al(s) -2.07 -0.38 0.11; Al(s) 0.35 -1.95 0.08; Al(s) 1.84 0.41 -0.01; Al(s) -0.44 1.98 0.09"}, "run_times": ["a search for a fragment's poses with the learned potential PET-MAD (93 atoms): 665 s on 16 vCPUs (Intel Xeon).", "relaxations with a learned potential, and not DFT (93 atoms): 25 s on one shared H100.", "rev-vdW-DF2 relaxation of a slab, 4 runs (84 to 93 atoms): 53 to 472 s each on 16 vCPUs (AMD EPYC, Intel Xeon).", "rev-vdW-DF2 single point on a slab, with a search for lower electronic states, 3 runs (84 to 93 atoms): 37 to 925 s each on 16 vCPUs (AMD EPYC, Intel Xeon).", "r²SCAN+rVV10 single point on a slab, with a search for lower electronic states, 2 runs (84 to 93 atoms): 130 to 349 s each on 16 vCPUs (AMD EPYC, Intel Xeon).", "optB88-vdW single point on a slab, with a search for lower electronic states, 2 runs (84 to 93 atoms): 50 to 73 s each on 16 vCPUs (AMD EPYC, Intel Xeon).", "RPBE single point on a slab, with a search for lower electronic states, 2 runs (84 to 93 atoms): 41 to 44 s each on 16 vCPUs (AMD EPYC, Intel Xeon).", "rev-vdW-DF2 force constants of an adsorbate by finite differences in the DFT code, 2 runs (93 atoms): 376 to 484 s each on 16 vCPUs (AMD EPYC, Intel Xeon)."]}